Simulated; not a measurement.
{"formula": "KBiS2", "space_group": "R-3m", "property": "refractive index and optical absorption", "method": {"name": "r²SCAN+rVV10 by independent particles, moved to HSE06's gap, without excitons, local fields, phonons or spin–orbit coupling", "program": "dft", "known_error": "In our tests on 54 crystals with direct gaps over 1.2 eV, it missed the refractive index measured below the gap by 3% on average, while Abbe numbers were about a quarter too high, and absorption near the edge was often only half the measured."}, "notes": ["If p, d or f levels of Bi form a band edge, spin–orbit coupling mixes them, which can brighten a weak or forbidden transition, though not one that parity forbids, and can shrink the spread between polarisations.", "The onsets share the error of HSE06's gap. In our tests on 56 compounds of Tl, Pb or Bi, HSE06 without spin–orbit coupling missed the measured gap by 0.5 eV on average, and was usually too wide.", "Coordinates of k are in the reciprocal axes of the conventional cell.", "The remaining notes are on the crystal's structure and ground state.", "Without spin–orbit coupling, the gap in r²SCAN+rVV10 of a compound of Pb, Bi or Po can be far wider than the real one, as it is in PbTe and Bi₂Te₃.", "With spin–orbit coupling a gap in r²SCAN+rVV10 is usually too narrow, so it needn't be nearer the real one than the gap without."], "caution": "Some of these results are doubtful; see the notes after them.", "structure": {"cell": {"a": 4.105, "c": 22.032}, "sites": [["K", "3a", 0, 0, 0], ["Bi", "3b", 0, 0, 0.5], ["S", "6c", 0, 0, 0.2382]], "relaxed_in": "r²SCAN+rVV10", "starting_structure": "a measured one from the Crystallography Open Database"}, "values": {"refractive_index_at_long_wavelengths": 2.73, "electronic_permittivity": 7.45, "refractive_index_at_589_nm": 3.03, "refractive_index_at_589_nm_by_polarisation": {"across c": 3.14, "along c": 2.78}, "birefringence_at_long_wavelengths": 0.25, "birefringence_at_589_nm": 0.367, "abbe_number": null, "onset_of_direct_absorption_at_1_per_μm_eV": 2.7, "onset_above_band_gap_eV": 0.56, "onset_of_direct_absorption_at_10_per_μm_eV": 2.98, "direct_absorption_at_589_nm_per_μm": 0, "efficiency_of_an_ideal_solar_cell_0.5_μm_thick_by_direct_absorption_percent": 7.9}, "measured": ["The measured optical gap is 1.55 eV, at room temperature, by diffuse reflectance, on a powder, taken here to be of the form with space group R-3m (McClain et al., Chemical Science, 2021).", "A measured optical gap includes the effect of vibrations, which usually narrow it, by as much as 1 eV in the widest gaps. The exciton's binding lowers it too, and only some calculations include that. It can lie above a calculated one where the gap is indirect or forbidden, or where it is read from a Tauc plot, which depends on the kind of transition that is assumed."], "ground_state": {"method": "r²SCAN+rVV10", "program": "dft", "energy_above_hull_meV_per_atom": 0, "magnetic_order": "none"}, "notes_on_the_results": {"notes": ["Every transition is moved up by 0.38 eV, which makes the least direct gap 2.46 eV, as in HSE06. The band gap in HSE06 is 2.14 eV, and without phonons nothing is absorbed between the two.", "The transition across r²SCAN+rVV10's least direct gap, at the zone-boundary point k = (0, 0, 1.5), is weak: its Kane energy 2|p|²/m is 0.39 eV, as a mean over polarisations (0.00 across c and 1.2 along c). The first transition at that point whose mean Kane energy is 1 eV or more lies 0.45 eV higher.", "Some polarisation reaches 1 per μm at 2.52 eV, and at 2.82 eV all of them do, a spread of 0.30 eV. By axis, it is first reached at 2.82 eV across c and 2.52 eV along c.", "Up to 9 eV, the mean ε₂, smoothed, has peaks of 17 at 4.4 eV, 14 at 5.6 eV and 3.1 at 7.9 eV.", "The mean index rises by 0.3182 from 656 to 486 nm, for an Abbe number of 6.4, which doesn't count, since the crystal absorbs at or near those wavelengths.", "Sunlight (AM1.5G) offers 11.7 mA/cm² above the band gap of 2.14 eV, of which a film 500 nm thick on a mirror, with no reflection at its front, absorbs 4.7 by direct transitions. With only the radiative loss of a perfect absorber with that gap, a film's efficiency would be 7.9%. With so indirect a gap a real film also absorbs with a phonon's help, as silicon does, and could be far more efficient.", "Spin–orbit coupling, which is left out, narrows the least direct gap by 0.61 eV, and may move the onsets by as much. The absorption at 589 nm could then be much stronger. A solar cell's efficiency could be far from this one.", "The remaining notes are on the crystal's structure and ground state.", "Learned potentials relaxed some other structures of this formula and put them higher, and DFT didn't calculate them, so one may still be lower."]}, "run_times": {"this_property": ["HSE06 single point with band energies (4 atoms, 100 k-points, bands at 5 k-points): 8 s on 16 vCPUs (AMD EPYC).", "r²SCAN+rVV10 single point with independent-particle optics, 2 runs (4 atoms, 196 k-points): 6 s (1 k-point for the optics, 8 empty bands) and 31 s (20 empty bands) on 4 vCPUs (AMD EPYC).", "Together these used 4.6 vCPU-minutes."]}}